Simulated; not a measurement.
{"formula": "Zr2ZnN", "space_group": "Cmcm", "property": "surface energy and work function", "of": {"face": "(0 1 0)", "termination": "Zn, with Zr at 1.15 Å beneath it as cut"}, "method": {"name": "r²SCAN on a slab", "program": "dft", "known_error": "In our r²SCAN tests, work functions were 0.2 eV too low on average and up to 0.7 (37 faces of 16 crystals), and five elements' mean surface energies within 21% of measurement; compounds' are untested."}, "notes": ["The surface stress is rough: in our test on one face of a metal, it went from 0.8 to 1.9 N/m with the mesh and the thickness.", "The cut breaks 27.5 Zr–Zn (2.98 Å) and 13.7 Zn–Zn (2.59 Å) bonds per nm², for the two new faces together.", "The slab is bare and stoichiometric. A learned potential (PET-OMat) chose its cut and starting positions, from which r²SCAN relaxed it. A reconstruction may have been missed, and no other thickness was tried."], "structure": {"cell": {"a": 3.282, "b": 17.129, "c": 4.44}, "sites": [["Zr", "4c", 0, 0.106, 0.25], ["Zr", "4c", 0, 0.2902, 0.25], ["Zn", "4c", 0, 0.461, 0.25], ["N", "4c", 0, 0.6975, 0.25]], "relaxed_in": "r²SCAN", "starting_structure": "a calculated one, made by putting other elements into a structure from the Materials Project or the Crystallography Open Database and relaxing it with the learned potential PET-OMat", "slab": {"atoms": 16, "thickness_A": 17.1, "surface_cell": {"a": 3.28, "b": 4.44, "gamma": 90.0}}}, "values": {"surface_energy_J_per_m2": 1.66, "work_function_eV": 4.67, "tensile_surface_stress_averaged_over_directions_N_per_m": 0.7, "outer_atoms_move_out_from_slab_middle_A": {"Zn": -0.06}}, "ground_state": {"method": "r²SCAN", "program": "dft", "energy_above_hull_meV_per_atom": 27, "magnetic_order": "none"}, "run_times": {"this_property": ["The learned potential PET-OMat, first guess at the structure, which DFT may not use (8 atoms): 14 s on 4 vCPUs (AMD EPYC).", "The learned potential PET-OMat, screening and relaxations of candidate slabs, 4 runs (at most 112 atoms): from 25 s (1 face) to 1.9 min (14 faces) on 16 vCPUs, summing to 3.4 min.", "r²SCAN relaxation in a fixed cell, 2 runs (cell with vacuum): 17 s (16 atoms, 99 k-points, 4 steps) and 45 s (24 atoms, 44 k-points, 7 steps) on 16 vCPUs (Intel Xeon).", "r²SCAN single point, 2 runs (cell with vacuum): 23 s (16 atoms, 221 k-points) and 61 s (24 atoms, 102 k-points) on 16 vCPUs (Intel Xeon).", "r²SCAN single point (8 atoms, 1,734 k-points): 84 s on 4 vCPUs (Intel Xeon 6975P-C).", "r²SCAN single point, 2 runs: 49 s (8 atoms, 1,768 k-points) and 1.8 min (24 atoms, 119 k-points, cell with vacuum) on 4 vCPUs (Intel Xeon 6975P-C).", "r²SCAN single point (8 atoms, 1,785 k-points): 13 s on 16 vCPUs (AMD EPYC).", "r²SCAN relaxation in a fixed cell (24 atoms, 55 k-points, cell with vacuum, 5 steps): 2.1 min on 4 vCPUs (Intel Xeon).", "Together these used 2.0 vCPU-hours.", "These runs were for 3 cuts of its faces together."]}}